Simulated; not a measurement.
{"material": "amorphous B₅₇C₂₂H₂₁ at 1.436 g/cm³", "family": "covalent amorphous films", "design": {"base": "B", "second": "H", "second_percent": 21, "third": "C", "third_percent": 22, "fourth": null, "fourth_percent": 0, "packing": 60}, "nominal_atomic_percent": {"B": 57.0, "C": 22.0, "H": 21.0}, "method": "One cell of this glass, which learned potentials quenched from the melt and DFT then relaxed. One cell's values scatter about the glass's. Springs hindered gas molecules from forming while it was hot, and where there is Si they also hinder any O from bonding to C or H. The density is an input. So fast a quench leaves far more dangling bonds than a real film has, and the composition may really crystallise or unmix. VASP then calculated the cells in r²SCAN+rVV10 at one k-point, without spin. A cell counts as relaxed if no force is over 0.15 eV/Å. A learned potential proposes how the ions follow a strain or a field, and directions in which it slides are pinned. That can leave one cell's modulus a fifth too high. The moduli are Voigt's averages, an upper bound. Neighbours are counted within 0.4 Å of the sum of their covalent radii but not across four-membered rings, and their means are over the atoms other than hydrogen. The mean bond length averages each kind of bond's median, and leaves out bonds to hydrogen. The formation energy is from the elements' crystals and molecules, whose runs had their own cutoff and k-meshes, with no correction. The electrons' responses are plain r²SCAN's. The spectrum is of independent electrons on a finer mesh, with the empty bands raised by HSE06's shift. The index is at 633 nm, from ε∞ in a finite field, with that spectrum's dispersion. A defect's absorption can pull a cell's index below √ε∞.", "check_against_measurements": {"summary": "Against measurements on deposited films, at their measured densities, this method's mean error, and its root-mean-square error in a change, were: Young's modulus 15% high and 31% (9 cases, and 4 with no value); index 31% high and 76% (10 cases, and 7 with no value); dielectric constant κ 4% low and 23% (13 cases, and 1 with no value). Over amorphous materials of all sorts, they were 1% high and 2% for 50 bond lengths, and 1% high and 13% for 53 coordination numbers. The index did no better than predicting no change. No formation energy or thermal conductivity was compared.", "properties": {"Young's modulus": {"bar": "missed, with an error in a change of 31%, against a bar of 22% and 143% for predicting no change", "least_change_taken_as_resolved": "37%"}, "dielectric constant κ": {"bar": "missed, with an error in a change of 23%, against a bar of 15% and 40% for predicting no change", "least_change_taken_as_resolved": "27%"}, "mean bond length": {"bar": "missed, with an error in a change of 2.7% among films, against a bar of 2% and 22% for predicting no change", "least_change_taken_as_resolved": "4%"}, "mean coordination number": {"bar": "missed, with an error in a change of 13% (15% among films), against a bar of 10% and 69% for predicting no change", "least_change_taken_as_resolved": "17%"}}, "failed": {"refractive index": "an error in a change of 76%, against a bar of 3.5% and 18% for predicting no change"}}, "atoms_in_the_cell": {"B": 66, "C": 25, "H": 24}, "density_g_per_cm3": 1.436, "youngs_modulus_gpa": 127.284, "mean_coordination": 4.78, "mean_bond_length_angstrom": 1.724, "formation_energy_ev_per_atom": 0.215, "pressure_gpa": -4.167, "bulk_modulus_gpa": 63.969, "shear_modulus_gpa": 54.471, "failures": [], "structure_from_the_learned_potential": {"cubic_cell_side_angstrom": 10.627, "positions_angstrom": {"B": [[3.997, 10.469, 2.405], [7.199, 9.58, 3.067], [0.527, 1.308, 3.175], [8.485, 4.534, 2.952], [8.518, 2.438, 0.125], [5.854, 1.748, 8.688], [9.592, 1.131, 6.023], [7.946, 9.846, 0.239], [9.165, 8.416, 8.313], [2.21, 4.378, 2.386], [5.403, 1.921, 1.158], [7.753, 4.022, 8.548], [10.38, 2.49, 4.104], [3.665, 10.467, 0.658], [9.657, 7.944, 3.613], [4.17, 2.68, 2.253], [7.942, 7.198, 1.488], [8.047, 5.5, 1.523], [4.863, 4.245, 2.823], [7.98, 0.042, 9.261], [10.091, 0.553, 4.473], [6.619, 9.748, 1.422], [5.002, 1.176, 2.813], [9.417, 8.059, 1.959], [8.013, 7.947, 3.088], [9.768, 9.488, 4.505], [9.292, 10.467, 6.942], [9.256, 2.968, 2.87], [9.004, 5.201, 0.167], [4.259, 3.198, 6.73], [8.827, 8.217, 0.302], [8.827, 6.674, 4.609], [8.944, 9.45, 2.874], [6.742, 4.356, 2.169], [9.757, 3.699, 0.184], [6.194, 3.955, 3.864], [6.748, 1.728, 7.066], [9.927, 4.411, 1.803], [9.215, 3.182, 7.986], [6.634, 10.26, 4.55], [9.295, 5.118, 8.199], [6.732, 3.588, 7.201], [5.328, 3.667, 1.176], [7.914, 3.928, 10.287], [8.224, 1.723, 1.773], [9.572, 4.599, 5.533], [8.075, 0.006, 1.868], [6.912, 2.489, 4.337], [5.289, 0.118, 1.255], [7.794, 2.671, 5.959], [3.282, 1.493, 10.406], [7.019, 8.306, 0.453], [7.554, 2.998, 2.838], [9.811, 2.383, 1.306], [9.475, 9.712, 1.182], [0.086, 10.267, 5.842], [1.291, 2.961, 6.097], [6.899, 1.088, 5.452], [1.839, 2.367, 3.589], [7.223, 4.231, 5.205], [4.766, 0.968, 10.465], [1.611, 2.169, 1.047], [6.969, 2.88, 1.121], [8.442, 10.602, 5.303], [6.544, 8.131, 2.185], [4.839, 2.646, 4.025]], "C": [[5.419, 2.593, 7.53], [3.454, 9.318, 3.314], [3.796, 2.837, 5.238], [2.047, 2.205, 10.121], [9.356, 2.632, 6.465], [3.546, 5.199, 2.871], [0.734, 5.065, 2.29], [8.335, 2.443, 9.126], [0.199, 10.546, 0.903], [9.295, 9.259, 5.971], [5.953, 1.203, 4.126], [9.377, 5.566, 6.743], [2.442, 2.762, 5.009], [0.383, 1.318, 1.568], [2.522, 2.835, 2.162], [7.329, 1.378, 8.642], [9.113, 9.999, 8.406], [9.151, 8.057, 6.794], [1.56, 2.218, 7.533], [9.198, 7.456, 9.539], [9.094, 6.833, 6.167], [1.72, 2.263, 8.83], [8.539, 5.125, 4.418], [9.299, 6.081, 9.517], [10.465, 3.29, 5.528]], "H": [[0.03, 3.628, 10.048], [5.165, 0.599, 9.294], [6.31, 7.904, 10.205], [2.911, 0.29, 1.606], [1.627, 1.163, 7.192], [0.575, 5.485, 3.293], [3.663, 4.106, 7.242], [4.294, 8.803, 3.781], [1.75, 0.97, 3.568], [3.379, 5.636, 3.864], [9.971, 10.347, 9.008], [10.213, 4.041, 8.284], [0.353, 0.036, 10.454], [5.541, 7.571, 2.496], [5.988, 9.555, 5.268], [1.027, 9.91, 1.229], [2.839, 9.701, 4.132], [3.18, 9.513, 0.143], [0.87, 5.975, 1.687], [6.441, 4.619, 6.29], [1.172, 9.919, 6.181], [3.709, 6.067, 2.216], [4.897, 4.246, 0.229], [2.862, 8.575, 2.778]]}}, "structure_relaxed_by_dft": {"cubic_cell_side_angstrom": 10.627, "positions_angstrom": {"B": [[3.984, 10.482, 2.363], [7.237, 9.566, 3.094], [0.518, 1.331, 3.139], [8.468, 4.53, 2.953], [8.504, 2.473, 0.092], [5.818, 1.673, 8.743], [9.57, 1.114, 5.949], [7.985, 9.85, 0.25], [9.232, 8.42, 8.306], [2.212, 4.396, 2.407], [5.406, 1.927, 1.125], [7.484, 3.791, 8.785], [10.38, 2.527, 4.068], [3.749, 10.378, 0.626], [9.694, 8.019, 3.591], [4.156, 2.701, 2.177], [7.954, 7.208, 1.509], [7.999, 5.497, 1.455], [4.849, 4.259, 2.795], [8.023, 10.611, 9.301], [10.109, 0.562, 4.417], [6.64, 9.758, 1.448], [5.034, 1.189, 2.764], [9.468, 8.022, 1.96], [8.045, 7.922, 3.113], [9.818, 9.491, 4.504], [9.297, 10.483, 6.937], [9.222, 2.942, 2.863], [9.1, 5.207, 0.181], [4.231, 3.13, 6.709], [8.849, 8.237, 0.316], [8.762, 6.656, 4.619], [9.002, 9.515, 2.935], [6.739, 4.379, 2.127], [9.797, 3.681, 0.193], [6.198, 3.953, 3.808], [6.737, 1.708, 7.08], [9.941, 4.408, 1.814], [9.296, 2.892, 7.99], [6.628, 10.226, 4.55], [9.554, 5.384, 8.205], [6.716, 3.556, 7.221], [5.317, 3.668, 1.137], [7.84, 4.079, 10.453], [8.252, 1.723, 1.77], [9.618, 4.604, 5.563], [8.114, 10.624, 1.875], [6.945, 2.526, 4.36], [5.333, 0.122, 1.261], [7.798, 2.673, 6.014], [3.406, 1.547, 10.291], [7.05, 8.315, 0.469], [7.521, 3.009, 2.801], [9.811, 2.363, 1.294], [9.526, 9.699, 1.203], [0.063, 10.303, 5.841], [1.284, 2.957, 6.129], [6.92, 1.101, 5.378], [1.832, 2.372, 3.588], [7.192, 4.215, 5.164], [4.83, 0.897, 10.406], [1.612, 2.176, 1.049], [6.973, 2.87, 1.088], [8.387, 10.563, 5.35], [6.582, 8.149, 2.2], [4.773, 2.698, 3.952]], "C": [[5.385, 2.474, 7.501], [3.359, 9.406, 3.313], [3.79, 2.845, 5.207], [2.109, 2.197, 10.126], [9.341, 2.601, 6.436], [3.543, 5.219, 2.87], [0.738, 5.066, 2.322], [8.368, 2.321, 9.084], [0.246, 10.513, 0.893], [9.27, 9.278, 5.972], [5.989, 1.249, 4.079], [9.494, 5.592, 6.746], [2.418, 2.757, 5.025], [0.405, 1.3, 1.533], [2.512, 2.866, 2.155], [7.301, 1.274, 8.64], [9.152, 10.013, 8.407], [9.203, 8.056, 6.793], [1.372, 2.314, 7.598], [9.276, 7.513, 9.569], [9.179, 6.851, 6.136], [1.716, 2.347, 8.864], [8.488, 5.102, 4.456], [9.416, 6.121, 9.549], [10.483, 3.291, 5.503]], "H": [[0.057, 3.638, 10.04], [5.242, 0.379, 9.335], [6.342, 7.914, 10.222], [2.925, 0.344, 1.412], [0.928, 1.313, 7.419], [0.593, 5.503, 3.326], [3.628, 3.995, 7.28], [4.176, 8.762, 3.659], [1.748, 0.999, 3.515], [3.397, 5.723, 3.835], [10.037, 10.29, 9.01], [9.926, 3.988, 8.342], [0.412, 10.589, 10.438], [5.588, 7.58, 2.525], [5.935, 9.57, 5.279], [1.086, 9.899, 1.246], [2.914, 9.84, 4.214], [3.301, 9.4, 0.123], [0.889, 5.983, 1.726], [6.341, 4.528, 6.299], [1.146, 9.995, 6.229], [3.695, 6.049, 2.159], [4.92, 4.245, 0.175], [2.614, 8.765, 2.832]]}}, "run_times": ["melt and quenches on learned NEPs in LAMMPS, and an anneal on PET-MAD-S 1.6, 6 runs (115 to 118 atoms): 3,182 to 7,133 s each on 4 vCPUs (AMD EPYC, Intel Xeon).", "r²SCAN+rVV10 relaxation in VASP, 6 runs (115 to 118 atoms): 989 to 2,804 s each on 16 vCPUs (AMD EPYC, Intel Xeon).", "r²SCAN response to a field in VASP, 3 runs (115 to 118 atoms): 1,107 to 1,771 s each on 16 vCPUs (AMD EPYC, Intel Xeon).", "r²SCAN response to a field in VASP (again, by damped steps, as the Born charges had missed their sum rule), with no result: 8,828 s on 16 vCPUs (AMD EPYC).", "r²SCAN+rVV10 force constants in VASP, 3 runs (115 to 118 atoms): 470 to 1,118 s each on 16 vCPUs (AMD EPYC, Intel Xeon).", "r²SCAN+rVV10 elastic constants in VASP, 6 runs (115 to 118 atoms): 1,129 to 2,605 s each on 16 vCPUs (AMD EPYC, Intel Xeon).", "HSE06 levels in VASP, 4 runs (115 to 118 atoms): 66 to 97 s each on 16 vCPUs (AMD EPYC, Intel Xeon).", "r²SCAN optical spectrum in VASP, 4 runs (115 to 118 atoms): 299 to 570 s each on 16 vCPUs (AMD EPYC).", "r²SCAN response to a field in VASP (again, by damped steps, as the Born charges had missed their sum rule), 2 runs (115 to 118 atoms): 3,494 to 8,512 s each on 16 vCPUs (AMD EPYC, Intel Xeon).", "r²SCAN response to a field in VASP, with no result: 55 s on 16 vCPUs (Intel Xeon)."]}